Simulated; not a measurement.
{"formula": "CrPd12Au3", "space_group": "P4/mmm", "property": "electric field gradients and quadrupole couplings", "method": {"name": "r²SCAN", "program": "our DFT code", "known_error": "In our tests on 74 crystals, none a known magnet or with a U, 83 quadrupole couplings lay typically 10% from the measured ones, but small ones can be far off, and in four salts with nearly degenerate d orbitals Fe's Mössbauer splittings were mostly 1.6 to 3 times too large."}, "notes": ["The gradients are for atoms at rest. Vzz is the tensor's principal value of largest size. A coupling is the size of eQVzz/h, for the isotope's tabulated quadrupole moment Q (Stone, IAEA, INDC(NDS)-0833, 2021). A site's number counts its element's sites in the structure's order. The gradients are calculated with harder PAW data than usual, which can change the gradients at elements other than Au by about a tenth.", "Spin–orbit coupling is left out, which can move the gradients at and beside Au. In our tests it moved some heavy elements' by next to nothing, and Bi's in Bi₂Se₃ by over half.", "The gradients are those of the magnetic state, whose order, uneven filling of the orbitals or slight distortion can give a site a gradient or an asymmetry that the structure's symmetry forbids. Where it makes a site's atoms differ, the largest is given. An NQR line leaves out the hyperfine field of that order, which would split it.", "The remaining notes are on the crystal's structure and ground state.", "r²SCAN puts the magnetic metals Cr, Fe and Co too low in energy beside many of their compounds, so one that has been made can seem unstable, most of all where that element is among its competing phases.", "r²SCAN can give a metal moments that are too large, or that the real one lacks, and can choose the wrong order."], "caution": "Some of these results are doubtful; see the notes after them.", "values": {"sites": {"Cr": {"Vzz_1e21_V_per_m2": 1.78, "asymmetry": 0.0, "isotope": "53Cr", "quadrupole_coupling_size_MHz": 6.45, "highest_NQR_line_MHz": 3.22}, "Pd1": {"Vzz_1e21_V_per_m2": -2.2, "asymmetry": 0.0, "isotope": "105Pd", "quadrupole_coupling_size_MHz": 35.2, "highest_NQR_line_MHz": 10.5}, "Pd2": {"Vzz_1e21_V_per_m2": 3.0, "asymmetry": 0.0, "isotope": "105Pd", "quadrupole_coupling_size_MHz": 47.9, "highest_NQR_line_MHz": 14.4}, "Pd3": {"Vzz_1e21_V_per_m2": 2.79, "asymmetry": 0.0, "isotope": "105Pd", "quadrupole_coupling_size_MHz": 44.5, "highest_NQR_line_MHz": 13.4}, "Pd4": {"Vzz_1e21_V_per_m2": -0.99, "asymmetry": 0.11, "isotope": "105Pd", "quadrupole_coupling_size_MHz": 15.9, "highest_NQR_line_MHz": 4.74}, "Pd5": {"Vzz_1e21_V_per_m2": 2.75, "asymmetry": 0.4, "isotope": "105Pd", "quadrupole_coupling_size_MHz": 44.0, "highest_NQR_line_MHz": 12.8}}}, "structure": {"cell": {"a": 3.944, "c": 15.769}, "sites": [["Cr", "1a", 0, 0, 0], ["Pd", "1c", 0.5, 0.5, 0], ["Pd", "1d", 0.5, 0.5, 0.5], ["Pd", "2h", 0.5, 0.5, 0.2463], ["Pd", "4i", 0, 0.5, 0.1191], ["Pd", "4i", 0, 0.5, 0.3736], ["Au", "1b", 0, 0, 0.5], ["Au", "2g", 0, 0, 0.247]], "relaxed_in": "r²SCAN", "starting_structure": "a calculated one from the Alexandria database"}, "ground_state": {"method": "r²SCAN", "program": "our DFT code", "energy_above_hull_meV_per_atom": 1, "magnetic_order": "antiferromagnetic"}, "notes_on_the_results": {"notes": ["At Au1, a coarser mesh of k-points changes the gradient by 23%.", "At Au2, a coarser mesh of k-points changes the gradient by 20%.", "By Löwdin's projections, Au1's d orbitals hold 9.71 electrons, and dxy + dx²−y² − (dxz + dyz)/2 − dz² is 0.00, with z along the axis of Vzz; Au2's d orbitals hold 9.72 electrons, and dxy + dx²−y² − (dxz + dyz)/2 − dz² is 0.00, with z along the axis of Vzz. These counts move charge from anions to cations, so they compare only between sites with like neighbours, and to about 0.03 electron. A positive imbalance makes Vzz more positive, but uneven p orbitals, which aren't counted, often outweigh it.", "The gradient at Pd1, Pd2, Pd3, Pd4 and Pd5 is what is left of large parts that cancel. In our repeats of gradients over 0.3 × 10²¹ V/m² that passed our other checks, our DFT code's and VASP's sizes differed by over a quarter at 3 of 36 sites of Pd and 12 of 55 of Pt.", "At Cr, Pd1, Pd2, Pd3, Pd4 and Pd5, a coarser mesh of k-points may change the gradient by up to a quarter, or by 0.04 × 10²¹ V/m² where it is small."]}, "run_times": {"this_property": ["Our DFT code, r²SCAN single point with electric field gradients, 2 runs (32 atoms, spin-polarised, 800 eV cutoff): 1.9 min (128 k-points) and 2.5 min (243 k-points) on 16 vCPUs (AMD EPYC).", "Our DFT code, r²SCAN single point (32 atoms, 324 k-points, spin-polarised): 3.4 min on 16 vCPUs (AMD EPYC).", "Together these used 2.1 vCPU-hours."]}}